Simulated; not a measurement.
{"formula": "K2InPuBr6", "space_group": "P2_1/c", "property": "magnetic ground state among collinear orders", "method": {"name": "r²SCAN+rVV10", "program": "dft", "known_error": "On compounds of Ce, Yb and the actinides in our tests, it told rightly whether a magnet has a net moment or is an antiferromagnet in 29 of 41, and gave moments to 30 of 43 that have no magnetic order."}, "notes": ["The moments are spins alone, and a site's is that within a sphere whose radius is about 0.4 of its atom's shortest bond.", "The values with spin–orbit coupling rest on a further run, with no atom moved and the spins started along c. All the others leave it out. A small change in an actinide's spin doesn't show that the coupling matters little.", "A partly filled 5f shell has several states in r²SCAN, and a calculation can end in one that is up to 0.1 eV per atom above the lowest, with another gap and another ranking of the magnetic orders.", "The moments on plutonium are the spins alone, without the orbital moment, which opposes the spin and is usually as large or larger. The real moments on plutonium, and their order, may be quite different, or they may vanish. With five 5f electrons plutonium's real moment is about 1 μB at most, and with six it is zero, so a larger spin here doesn't mean a larger real moment.", "r²SCAN puts the filled 5f levels of plutonium too high and the empty ones too low, so the real gap may be much wider than r²SCAN's, as it was by 1.5 to 2 eV in our tests of three dioxides.", "With spin–orbit coupling a gap in r²SCAN+rVV10 is usually too narrow, so it needn't be nearer the real one than the gap without."], "caution": "Some of these results are doubtful; see the notes after them.", "structure": {"cell": {"a": 7.532, "b": 8.497, "c": 12.897, "beta": 121.52}, "sites": [["K", "4e", 0.1984, 0.0994, 0.7438], ["In", "2a", 0, 0, 0], ["Pu", "2d", 0.5, 0, 0.5], ["Br", "4e", 0.1256, 0.1681, 0.4404], ["Br", "4e", 0.2729, 0.7087, 0.4231], ["Br", "4e", 0.4134, 0.0616, 0.2599]], "relaxed_in": "r²SCAN+rVV10", "starting_structure": "a calculated one from the Alexandria database"}, "values": {"magnetic_order": "ferromagnetic", "kind_of_order_is_decided_in_this_method": false, "net_moment_μB_per_formula_unit": 5.0, "magnetisation_T": 0.17, "site_moments_μB": {"Pu": 4.8}, "with_spin_orbit": {"sizes_of_spin_moments_μB": {"Pu": 4.63}, "net_spin_moment_μB_per_formula_unit": 4.85}, "without_it_on_the_same_k_points": {"sizes_of_spin_moments_μB": {"Pu": 4.8}, "net_spin_moment_μB_per_formula_unit": 5.0}, "list_of_orders": [{"order": "spins opposed in all of the Pu–Pu pairs at 7.53 Å and all at 7.72 Å", "energy_meV_per_magnetic_atom": -18.0}, {"order": "spins opposed in all of the Pu–Pu pairs at 7.53 Å and half at 7.72 Å", "energy_meV_per_magnetic_atom": -17.3}, {"order": "spins opposed in none of the Pu–Pu pairs at 7.53 Å and half at 7.72 Å", "energy_meV_per_magnetic_atom": -15.3}, {"order": "spins opposed in none of the Pu–Pu pairs at 7.53 Å and all at 7.72 Å", "energy_meV_per_magnetic_atom": -6.5}, {"order": "parallel spins", "energy_meV_per_magnetic_atom": 0}]}, "ground_state": {"method": "r²SCAN+rVV10", "program": "dft", "energy_above_hull_meV_per_atom": 51}, "notes_on_the_results": {"notes": ["By their coarse meshes of k-points, the list's energies can be several meV off.", "The magnetic order is undecided, since the lowest states are too close to rank with confidence. One of them has opposed spins and no net moment, and the values are for another.", "This is the lowest state found from six collinear starts. The list's distances and energies, per Pu, are from rougher runs with fewer k-points, on the structure relaxed from parallel spins. With the full k-points, and relaxed only where that promised a gain, the best other state lies 0.1 meV per Pu higher. The gap depends on the order: in r²SCAN+rVV10 and on the same k-points, another state, with opposed spins and no net moment, has a gap that is 0.06 eV wider. The list leaves out further states, from −5.2 up.", "The rougher runs and the final ones disagree by far more than their k-points explain, so they probably reached different fillings of the orbitals. So the differences from parallel spins in the list aren't couplings of the spins, and the order is in doubt."]}}